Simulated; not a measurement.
{"formula": "Cs2B12H12", "space_group": "Fm-3", "property": "refractive index and optical absorption", "method": {"name": "r²SCAN by independent particles, moved to HSE06's gap, without excitons, local fields, phonons or spin–orbit coupling", "program": "dft", "known_error": "In our tests on 54 crystals with direct gaps over 1.2 eV, it missed the refractive index measured below the gap by 3% on average, while Abbe numbers were about a quarter too high, and absorption near the edge was often only half the measured."}, "notes": ["The onsets share the error of HSE06's gap. In our tests on 19 crystals other than halides to which it gave over 6 eV, HSE06 missed the measured gap, mostly an edge of absorption, by 0.65 eV on average, and was usually too narrow.", "The remaining notes are on the crystal's structure and ground state.", "The gap in r²SCAN is typically 20 to 30% too narrow, by our tests."], "structure": {"cell": {"a": 11.272}, "sites": [["Cs", "8c", 0.25, 0.25, 0.25], ["B", "48h", 0, 0.0787, 0.1275], ["H", "48h", 0, 0.1338, 0.2184]], "relaxed_in": "r²SCAN", "starting_structure": "a measured one from the Crystallography Open Database"}, "values": {"refractive_index_at_long_wavelengths": 1.66, "electronic_permittivity": 2.76, "refractive_index_at_589_nm": 1.69, "abbe_number": 41, "onset_of_direct_absorption_at_1_per_μm_eV": 7.0, "onset_above_band_gap_eV": 0.54, "onset_of_direct_absorption_at_10_per_μm_eV": 7.33, "direct_absorption_at_589_nm_per_μm": 0, "efficiency_of_an_ideal_solar_cell_0.5_μm_thick_by_direct_absorption_percent": 0.0}, "ground_state": {"method": "r²SCAN", "program": "dft", "energy_above_hull_meV_per_atom": 0, "magnetic_order": "none"}, "notes_on_the_results": {"notes": ["Every transition is moved up by 0.54 eV, which makes the least direct gap 6.47 eV, as in HSE06. That is also its band gap.", "The transition across r²SCAN's least direct gap, at Γ, is weak: its Kane energy 2|p|²/m is 0.01 eV, as a mean over polarisations. That is summed over the 3 transitions within about 0.03 eV of the lowest. The first transition at that point whose mean Kane energy is 1 eV or more lies 1.36 eV higher.", "Direct absorption that is under 1 per μm, but can still matter in a thick piece, begins at the least direct gap of 6.47 eV.", "Up to 13 eV, the mean ε₂, smoothed, has peaks of 9.5 at 7.8 eV, 4.0 at 10.1 eV and 3.1 at 11.7 eV."]}, "run_times": {"this_property": ["HSE06 single point with band energies (26 atoms, 16 k-points, bands at 3 k-points): 12 s on 16 vCPUs (AMD EPYC).", "r²SCAN single point with independent-particle optics, 2 runs (26 atoms, 4×4×4 k-mesh): 10 s (1 k-point for the optics, 54 empty bands) and 51 s (83 empty bands) on 4 vCPUs (AMD EPYC).", "Together these used 7.3 vCPU-minutes."]}}